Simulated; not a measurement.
{"formula": "NH4MgPO4·6H2O", "space_group": "Pmn2_1", "property": "point defect", "of": {"defect": "C on N's site"}, "method": {"name": "r²SCAN+rVV10 supercell at one k-point, searched from several starting structures in PBEsol, corrected for its size, and set against HSE06's band edges", "program": "VASP 6.6.1, with our DFT code for the band edges and the permittivity, and pydefect 0.10.1 for the correction", "known_error": "Twenty-four acceptors' levels were 0.26 eV from measured ones on average, and mostly too deep; formation energies were 0.5 eV off for Schottky and Frenkel pairs, nearly all in halides, and a like calculation of neutral oxygen vacancies was 0.8 eV off."}, "notes": ["Charges from +3 to −1 were calculated, in a supercell of 116 atoms whose images lie 9.2 Å apart. There, at one mean-value k-point, away from Γ, VASP relaxed 17 defect structures with PBEsol, and then, with r²SCAN+rVV10, the best at each charge that the defect held. A relaxation stops, often at its first step in the second functional, once it is predicted to gain under 4 meV more in the first or 8 meV in the second, and that gain is counted. One that runs out of steps may have up to 50 meV left. The size correction (after Kumagai and Oba) uses a static permittivity of 5.4 to 6.9 by axis.", "Only the nearest neighbours are listed, so longer bonds may be left out.", "The remaining notes are on the crystal's structure and ground state.", "In a crystal of molecules, the gap in r²SCAN+rVV10 was typically 35 to 45% narrower than by G₀W₀ in our tests."], "caution": "Some of these results are doubtful; see the notes after them.", "values": {"stable_charges": null, "transition_levels": null, "formation_energy_with_fermi_level_at_valence_band_top_eV": null, "formation_energy_with_fermi_level_in_mid_gap_eV": null}, "structure": {"cell": {"a": 6.902, "b": 6.049, "c": 11.128}, "sites": [["N", "2a", 0, 0.1217, 0.0003], ["H", "2a", 0, 0.1449, 0.0915], ["H", "2a", 0, 0.2709, 0.9529], ["H", "2a", 0, 0.678, 0.3959], ["H", "2a", 0, 0.7769, 0.5278], ["H", "4b", 0.1205, 0.0275, 0.9803], ["H", "4b", 0.1169, 0.5084, 0.2412], ["H", "4b", 0.1808, 0.877, 0.7166], ["H", "4b", 0.1798, 0.6673, 0.9331], ["H", "4b", 0.202, 0.2953, 0.5544], ["H", "4b", 0.2512, 0.1245, 0.7298], ["Mg", "2a", 0, 0.1289, 0.3613], ["P", "2a", 0, 0.499, 0.733], ["O", "2a", 0, 0.4469, 0.2819], ["O", "2a", 0, 0.5198, 0.8714], ["O", "2a", 0, 0.7314, 0.6752], ["O", "2a", 0, 0.8163, 0.4412], ["O", "4b", 0.1839, 0.3755, 0.6918], ["O", "4b", 0.2062, 0.0304, 0.2411], ["O", "4b", 0.2224, 0.235, 0.4718]], "relaxed_in": "r²SCAN+rVV10", "starting_structure": "a measured one from the Crystallography Open Database"}, "ground_state": {"method": "r²SCAN+rVV10", "program": "our DFT code", "energy_above_hull_meV_per_atom": 0, "magnetic_order": "none"}, "notes_on_the_results": {"notes": ["The band edges are HSE06's, by our DFT code, 6.7 eV apart. Aligned by the mean electrostatic potential, HSE06's valence-band top lies 0.79 eV below r²SCAN+rVV10's, and its conduction-band bottom 0.51 eV above r²SCAN+rVV10's, whose gap is 5.42 eV with the supercell's settings. Unless it is said below, a deep level stays put while those edges move, so its depth changes by that edge's shift.", "The defect's levels aren't settled, since at a charge of +3 and +1 a run didn't finish or didn't settle.", "The study goes on without counting those runs of the defect, so none of the numbers below is settled. The perfect crystal itself may gain by the distortion that one of the defect's states sets off. As the Fermi level rises through the gap, the defect's charge goes from +1 to −1. (+1/−1) lies 2.93 eV above the valence-band top and 3.79 eV below the conduction-band bottom. It takes more than one electron at once (negative U), and there the charge 0 lies 1.21 eV higher.", "At a charge of −1, it has 4 H at 1.09 Å, where N had 4 H at 1.03 Å, and lies 0.3 Å off the site. At a charge of +1, it has 3 H at 1.09 Å, where N had 4 H at 1.03 Å (of which 1 H is now 2.63 Å away), and lies 1.1 Å off the site, and 3 H atoms have moved 1.7 to 2.1 Å off their sites.", "Formation energy, not settled: 1.18 eV with the Fermi level in mid-gap (−1.31 eV at the valence-band top and −2.18 eV at the conduction-band bottom), with chemical potentials, counted from the elements at 0 K, of 0.00 eV for C and −1.03 eV for N, in equilibrium with elemental C, N₂ gas at 1000 K and 1 bar, solid H₂O from the Materials Project and solid MgHPO₄·3H₂O from the Materials Project. By these energies the crystal can't form from H₂, N₂ and O₂ at 1000 K and 1 bar (−0.71 eV for H, −1.03 eV for N and −1.10 eV for O), so the growth that needs the least of those gases is taken, whether or not it is the best. Where the energy is below zero, the defect would form until it had moved the Fermi level.", "At a charge of +3 and +1 at least one starting structure didn't settle, or rearranged the whole cell, and is left out."]}, "run_times": {"this_property": ["Our DFT code, r²SCAN single point (58 atoms, 24 k-points): 25 s on 4 vCPUs (AMD EPYC).", "Our DFT code, r²SCAN single point (58 atoms, 90 k-points): 10 s on 16 vCPUs (AMD EPYC).", "Our DFT code, r²SCAN single point with band energies, 3 runs (58 atoms): from 16 s (24 k-points, bands at 58 k-points) to 25 s (75 k-points, bands at 4 k-points) on 16 vCPUs, summing to 64 s.", "Our DFT code, HSE06 single point with band energies (58 atoms, 18 k-points, bands at 1 k-point): 94 s on 16 vCPUs (AMD EPYC).", "Our DFT code, r²SCAN DFPT Γ-point phonons, permittivity and Born charges with their ground state (58 atoms, 24 k-points, further k-points of its own for the field's response): 4.7 min on 16 vCPUs (Intel Xeon).", "pydefect, finite-size charge corrections, 25 runs: 2 s each on 4 vCPUs, summing to 50 s.", "Its runs, timed or not, include those on the perfect crystal, and any on an element, but not those behind its hull of competing phases."]}}